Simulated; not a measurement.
{"formula": "Hf3Zr3GeSb2", "space_group": "P-62m", "property": "electric field gradients and quadrupole couplings", "method": {"name": "r²SCAN", "program": "dft", "known_error": "In our tests on 74 crystals, 83 quadrupole couplings of various elements lay typically 10% from the measured ones, and within 25% four times in five, though small ones can be far off."}, "notes": ["The gradients are for atoms at rest. Vzz is the tensor's principal value of largest size. A coupling is the size of eQVzz/h, for the isotope's tabulated quadrupole moment Q (Stone, IAEA, INDC(NDS)-0833, 2021).", "Spin–orbit coupling is left out, which can move the gradients at and beside Hf and Sb. In our tests it moved some heavy elements' by next to nothing, and Bi's in Bi₂Se₃ by over half."], "caution": "Some of these results are doubtful; see the notes after them.", "structure": {"cell": {"a": 7.549, "c": 3.92}, "sites": [["Hf", "3f", 0.3974, 0, 0], ["Zr", "3g", 0.754, 0, 0.5], ["Ge", "1a", 0, 0, 0], ["Sb", "2d", "1/3", "2/3", 0.5]], "relaxed_in": "r²SCAN", "starting_structure": "a calculated one from the Open Quantum Materials Database"}, "values": {"sites": {"Hf": {"Vzz_1e21_V_per_m2": -13.6, "asymmetry": 0.95, "isotope": "177Hf", "quadrupole_coupling_size_MHz": 1105, "highest_NQR_line_MHz": 214}, "Zr": {"Vzz_1e21_V_per_m2": 0.91, "asymmetry": 0.07, "isotope": "91Zr", "quadrupole_coupling_size_MHz": 3.87, "highest_NQR_line_MHz": 1.16}, "Ge": {"Vzz_1e21_V_per_m2": -8.49, "asymmetry": 0.0, "isotope": "73Ge", "quadrupole_coupling_size_MHz": 40.3, "highest_NQR_line_MHz": 6.71}, "Sb": {"Vzz_1e21_V_per_m2": 4.11, "asymmetry": 0.0, "Vzz_axis": "along c", "isotope": "121Sb", "quadrupole_coupling_size_MHz": 53.9, "highest_NQR_line_MHz": 16.2}}}, "ground_state": {"method": "r²SCAN", "program": "dft", "energy_above_hull_meV_per_atom": 96, "magnetic_order": "none"}, "notes_on_the_results": {"notes": ["By Löwdin's projections, Sb's p orbital along the axis of Vzz holds 1.23 electrons, and the two across it 1.25 each on average. These counts move charge from anions to cations, so they compare only between sites with like neighbours, and to about 0.03 electron. In our tests an imbalance of under 0.2 electron followed the gradient poorly.", "At Hf, Zr and Ge, a coarser mesh of k-points may change the gradient by up to a quarter, or by 0.04 × 10²¹ V/m² where it is small.", "Where the asymmetry is near 1, Vzz's sign and axis say little.", "The remaining notes are on the crystal's structure and ground state.", "The crystal lies 96 meV per atom above another structure of this formula, one from OQMD in space group P-62m too but with its atoms arranged differently."]}, "run_times": {"this_property": ["r²SCAN single point with electric field gradients (9 atoms, 2,541 k-points): 42 s on 16 vCPUs (Intel Xeon).", "r²SCAN single point with electric field gradients (9 atoms, 1,296 k-points): 2.8 min on 4 vCPUs (Intel Xeon).", "r²SCAN single point (9 atoms, 637 k-points): 2.2 min on 4 vCPUs (Intel Xeon).", "Together these used 31 vCPU-minutes."]}}